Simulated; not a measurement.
{"formula": "Cs2SO4", "space_group": "Pnma", "property": "relaxed structure and ground state", "method": {"name": "LAK", "program": "VASP 6.6.1", "in_general": "The crystal is relaxed with density functional theory in VASP, a plane-wave PAW code, using LAK, a meta-GGA functional, with spin. DFT starts from a learned potential's guess (PET-MAD or PET-OMat) where that lies near the starting structure, and from the starting structure too where the guess goes far. A few collinear magnetic orders are tried wherever a moment survives, and the relaxation keeps the starting symmetry unless such an order lowers it. All this is at 0 K, for perfectly ordered crystals, without zero-point energy, spin–orbit coupling, a Hubbard U or long-range dispersion forces. VASP gives the energies, forces and stresses, and our own optimiser moves the atoms and the cell, with the stress corrected for the finite cutoff."}, "values": {"volume_Å3_per_atom": 20.12, "density_g_per_cm3": 4.27, "formation_energy_eV_per_atom": -2.075, "band_gap_eV": 5.97, "least_direct_gap_eV": 5.98, "magnetic_order": "none"}, "structure": {"cell": {"a": 8.211, "b": 6.262, "c": 10.955}, "sites": [["Cs", "4c", 0.0114, 0.25, 0.2017], ["Cs", "4c", 0.3245, 0.25, 0.9092], ["S", "4c", 0.2614, 0.25, 0.5826], ["O", "4c", 0.2037, 0.25, 0.4537], ["O", "4c", 0.4418, 0.25, 0.5871], ["O", "8d", 0.1975, 0.0563, 0.6449]], "relaxed_in": "LAK", "starting_structure": "a measured one from the Crystallography Open Database", "before_relaxation": {"space_group": "Pnma", "cell": {"a": 8.239, "b": 6.256, "c": 10.937}, "sites": [["Cs", "4c", 0.0112, 0.25, 0.2015], ["Cs", "4c", 0.323, 0.25, 0.9094], ["S", "4c", 0.2594, 0.25, 0.5827], ["O", "4c", 0.2023, 0.25, 0.4546], ["O", "4c", 0.4374, 0.25, 0.5867], ["O", "8d", 0.1961, 0.0576, 0.6446]]}}, "measured": ["Measured at an unlisted temperature: a = 8.239 Å, b = 6.256 Å and c = 10.937 Å (Weber et al., Journal of Physics: Condensed Matter 1, 8543, 1989; COD 1530987). The relaxed volume is 0.1% smaller. In the measured cell, the relaxed fractional coordinates put every atom within 0.04 Å of its measured place."], "notes_on_the_results": {"notes": ["Relaxed Cs₂SO₄: space group Pnma, 28 atoms in the primitive cell, 20.12 Å³ per atom, 4.27 g/cm³", "Neighbours: Cs1 has 9 O at 3.05 to 3.40 Å. Cs2 has 11 O at 3.14 to 3.66 Å [2 more O at 4.29 Å]. S has 4 O (1 at 1.48 and 3 at 1.49 Å). O1 has 1 S at 1.49 Å and 5 Cs (1 at 3.05, 3 at 3.18 and 1 at 3.46 Å). O2 has 1 S at 1.48 Å and 5 Cs at 3.14 to 3.66 Å. O3 has 1 S at 1.49 Å and 5 Cs at 3.07 to 3.35 Å. The shortest Cs–S distance is 3.59 Å.", "Formation energy: −2.075 eV per atom, from bcc Cs (space group Im-3m), orthorhombic S₈ (space group Fddd) and O₂ molecules.", "Magnetism: no moments survive from a start with parallel spins.", "Band gap (LAK): 5.97 eV, indirect, from a point near k = (0, 0.25, 0) to Γ. At their nearest, the two edges' k-points lie 0.25 Å⁻¹ apart. The least direct gap is 5.98 eV, at Γ. Here k is in the reciprocal axes of the conventional cell."]}, "run_times": {"this_calculation": ["VASP, LAK single point (28 atoms, 12 k-points, spin-polarised, light settings): 9.5 min on 4 vCPUs (Intel Xeon).", "VASP, LAK single point (28 atoms, 36 k-points): 3.8 min on 16 vCPUs (Intel Xeon).", "The learned potential PET-OMat, finite-difference Hessian to precondition DFT's relaxation (28 atoms): 7 s on 4 vCPUs (AMD EPYC).", "VASP, LAK relaxation (28 atoms, 12 k-points, 5 steps): 9.0 min on 16 vCPUs (Intel Xeon).", "VASP, LAK single point with band energies (28 atoms, 24 k-points, bands at 54 k-points): 19 min on 16 vCPUs (AMD EPYC).", "Together these used 9.2 vCPU-hours."]}}